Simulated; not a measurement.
{"formula": "Ba2SnO4", "space_group": "I4/mmm", "property": "point defect", "of": {"defect": "N on O's site", "site": ["O", "4c", 0, 0.5, 0]}, "method": {"name": "HSE06 supercell at one k-point, with the atoms held where r²SCAN left them after a search in PBEsol, and corrected for its size", "program": "VASP 6.6.1, with our DFT code for the band gap and the permittivities, and pydefect 0.10.1 for the correction", "known_error": "Only two deep acceptors' levels were checked, which were 0.06 and 0.13 eV deeper than measured."}, "notes": ["VASP then ran HSE06 on three of the defect's structures and on the perfect cell, with the atoms held. Those are the states that were stable in r²SCAN or might become so, and the hybrid hasn't tested any other charge. The valence-band top is the perfect cell's highest level, moved by r²SCAN's step from its k-point to the true top, and the gap of 4.4 eV is HSE06's by our DFT code. These values leave out spin–orbit coupling, which hardly changes the ground state's gap.", "Each charge's spin was chosen in PBEsol, at a k-point that splits degenerate levels, so a higher one may be the true one. Only the nearest neighbours are listed, so longer bonds may be left out.", "The remaining notes are on the crystal's structure and ground state.", "The gap in r²SCAN is typically 20 to 30% too narrow, by our tests."], "caution": "Some of these results are doubtful; see the notes after them.", "values": {"host_band_gap_eV": 4.37, "stable_charges": [1, 0, -1], "transition_levels": [{"charges": "+1/0", "above_valence_band_eV": 0.95, "below_conduction_band_eV": 3.42}, {"charges": "0/-1", "above_valence_band_eV": 2.21, "below_conduction_band_eV": 2.16}]}, "structure": {"cell": {"a": 4.159, "c": 13.311}, "sites": [["Ba", "4e", 0, 0, 0.3538], ["Sn", "2a", 0, 0, 0], ["O", "4c", 0, 0.5, 0], ["O", "4e", 0, 0, 0.1552]], "relaxed_in": "r²SCAN", "starting_structure": "a measured one from the Crystallography Open Database"}, "ground_state": {"method": "r²SCAN", "program": "our DFT code", "energy_above_hull_meV_per_atom": 0, "magnetic_order": "none"}, "notes_on_the_results": {"notes": ["Charges from +1 to −1 were calculated, in a supercell of 63 atoms whose images lie 11.1 Å apart. There, at one k-point, VASP relaxed eight defect structures with PBEsol, and then, with r²SCAN, the best at each charge that the defect held. A relaxation stops, often at its first step in the second functional, once it is predicted to gain under 4 meV more in the first or 8 meV in the second, and that gain is counted. One that runs out of steps may have up to 50 meV left. The size correction (after Kumagai and Oba) uses a static permittivity of 12.9 to 19.6 by axis. Of two sites it is on the one that is lowest at a charge of −1, by 0.28 eV in PBEsol. Its other charges were started only there, and on another site its levels may differ.", "As the Fermi level rises through the gap, the defect's charge goes from +1 to 0, then −1. (+1/0) lies 0.95 eV above the valence-band top and 3.42 eV below the conduction-band bottom. (0/−1) lies 2.21 eV above the valence-band top and 2.16 eV below the conduction-band bottom.", "Counting from the valence-band top, the study from r²SCAN's energies, in the same gap, has (+1/0) at 1.08 eV; (0/−1) at 2.30 eV.", "At a charge of −1, it has 2 Sn at 2.04 Å and 4 Ba at 2.82 Å, where O had 2 Sn at 2.08 Å and 4 Ba at 2.85 Å. At a charge of 0, with one unpaired electron and 74% of the atoms' spin on one N, it has 2 Sn at 2.09 Å and 4 Ba at 2.87 Å, where O had 2 Sn at 2.08 Å and 4 Ba at 2.85 Å. At a charge of +1, with two unpaired electrons and 73% of the atoms' spin on one N, it has 2 Sn at 2.16 Å and 4 Ba at 2.93 Å, where O had 2 Sn at 2.08 Å and 4 Ba at 2.85 Å.", "HSE06 often makes so wide a gap too narrow, by a few tenths of an eV or, in the widest, by over 2 eV, so levels may lie further from one edge or both than is given, and one just inside the true gap may be missed."]}, "run_times": {"this_property": ["Our DFT code, r²SCAN single point (7 atoms, 72 k-points): 4 s on 4 vCPUs (Intel Xeon).", "Our DFT code, HSE06 single point with band energies (7 atoms, 75 k-points, bands at 4 k-points): 42 s on 16 vCPUs (Intel Xeon).", "Our DFT code, r²SCAN single point with band energies (7 atoms, 147 k-points, bands at 4 k-points): 4 s on 4 vCPUs (Intel Xeon).", "Our DFT code, r²SCAN DFPT Γ-point phonons, permittivity and Born charges with their ground state (7 atoms, 72 k-points, 72-point k-mesh for the field's response in a reduced basis): 4.4 min on 4 vCPUs (Intel Xeon).", "pydefect, finite-size charge corrections, 10 runs: 2 s each on 4 vCPUs, summing to 20 s.", "Its runs, timed or not, include those on the perfect crystal, and the semilocal search for the defect's structures."]}}